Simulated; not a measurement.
{"film": "amorphous In–W–Zn oxide (In:W:Zn = 3:1:2)", "defect": "one H in an oxygen vacancy", "series": "Single H atoms in oxygen vacancies in amorphous In–W–Zn oxide (In:W:Zn = 3:1:2), from site to site", "method": "Plane-wave PAW DFT in our DFT code, at the one k-point (¼, ¼, ¼) and at the film's own fixed lattice. r²SCAN found the structures, with the middle of a smooth cutoff at 330 eV in the searches and then at 540 eV. HSE06, DD-PBE0 and HISS are single points at those structures, at 510 eV. DD-PBE0 has 1/ε∞ = 0.254 of exact exchange, by the film's calculated ε∞, and HISS is a double range-separated hybrid. An even number of electrons was relaxed without spin, and then tested for a lower magnetic state in r²SCAN, but in the hybrids' single points only at saddles with a narrow gap, and where W has about a fifth or more of r²SCAN's highest filled level. \"HSE06, relaxed\" is no single point, but has each structure converged again in HSE06. At each charge DFT relaxed starting structures about the site, and for a full shell that stayed there a learned potential proposed more. The lowest form at the site was taken, which needn't be the lowest in the cell. Where hops were searched, it then settled, step by step, into any lower minimum that it reaches with its electrons kept, either over less than 0.2 eV or, if that minimum is no hop away, by a way no higher than its lowest hop. Values are for the settled form unless they say otherwise. No search was made for single electrons on one or two W ions, which r²SCAN may not hold. Only forms with the H on metal were searched, and a hydroxyl beside trapped electrons may lie lower, as one did by 1.1 eV in r²SCAN in a cell of amorphous SnO₂. Further electrons count as the defect's if a metal within 4.2 Å of the H has a good share of them, so their trap may be a new bond beside it. Some starts at −1 moved metals, an O or the H by 1 to 3 Å to make room for one, and how fast such a form arises is unknown. The learned potential followed up only the first round of those starts, and only where that gave a new or lower form. A formation energy has the Fermi level at the conduction edge, counts O from ½O₂ and H from ½H₂ at rest, and has Kumagai and Oba's correction for a charge's images. A level (q/q′) is the Fermi level at which those charges tie. Levels are counted from the same method's conduction edge in the perfect cell, with its atoms at rest, so a negative one is in the gap and a positive one in the band. That edge is at Γ, from a 2×2×2 mesh. Electrons that spread over more than a quarter of the atoms are the band's, and give no value. Atoms' shares and charges, lengths and harmonic wavenumbers are r²SCAN's. A free energy adds the ideal gas and three modes for each atom that comes or goes, and no other change in the film's vibrations or edges. To see whether the glass itself had relaxed, each full shell's form was undone, with any missing O put back in the best of up to 25 holes. A form one hop away wasn't, and may include such a gain. It's the end of one of the lowest few hops, and others may end lower. A metal counts as bonded to O and to H within 2.65 and 2.45 Å for In, 2.55 and 2.25 Å for W and 2.5 and 2.25 Å for Zn. A bond to O is broken or made if it passes that by 0.15 Å on both sides. Coordinates are in Å from the O, the vacant site, the H or the middle of two H.", "film's_making": "The film is modelled by 6 cubic and periodic cells of 155 atoms, with no surface and no hydrogen of their own. They're fully oxidised (In at +3, W at +6, Zn at +2), so no cation dopes them, and they have no carriers. A learned potential cooled each from a melt, at 30 K/ps from 1,900 to 700 K, at no pressure. Its cations began mixed at random, and cells so small can't show whether they would separate. r²SCAN relaxed the cells to zero pressure, though a cube keeps a shear stress, mostly of 1 to 2 GPa, and aged them: it put a vacancy (neutral, and +2) or a proton at each O, or a hydride beside each metal atom, relaxed, undid that and relaxed again, and kept forms that were over 0.04 eV lower with no O–O or metal–metal bond. A wider search can still find lower ones. A sputtered or ALD film isn't made so, and its structure may differ.", "known_errors": "A random sample of defects was repeated, across some tens of amorphous oxides of In or Sn with various other cations. At the same structures, 34 r²SCAN levels differed in VASP by 0.03 eV, and 70 formation energies by 0.05 (root mean squares; 2 and 4% of the gap). From each method's conduction edge, 136 levels lay on average 0.53 eV higher in r²SCAN than in the RPA with G₀W₀'s edge, and 0.38 higher in HSE06 (20 and 14% of G₀W₀'s gap). DD-PBE0's and HISS's differed from the RPA's by 2 and 4% of it (root mean squares), though their gaps are 19 and 23% wider. None of those was a one-electron level, or that of a hydroxyl's own search. The following tests are of the same methods in amorphous In–Ga–Zn oxides, and not in this film. At 34 sites r²SCAN's search was repeated with twice the effort and another seed. Of their 60 forms, 49 kept their energy within 0.05 eV. Seven came out lower, by up to 0.4 eV (about 30% of r²SCAN's gap), and four higher, by up to 0.75. Forms in five compositions were relaxed again in cells eight times as large, in r²SCAN at the lower cutoff and with no new search. Some bare vacancies then gave their electrons to the band, and fell by 0.4 to 1.5 eV (30% of r²SCAN's gap or more), so the small cell can hold forms that a film wouldn't. They were all three neutral ones whose filled level lay within 0.3 eV of the conduction edge, three of 13 from there to 0.7, and seven of nine at +1 within 0.6, but none of 13 deeper forms. With electrons kept at the defect, 39 levels moved by 0.05 eV (root mean square; 4% of that gap), and 81 formation energies by 0.06, but 20 others, in which more than five atoms move over 0.5 Å, by 0.18 (15%). Those tests were made before starts that rearrange the film were added at −1. With about twice the starts, that form's energy then stayed within 0.05 eV at 11 of 16 sites, fell at two, by up to 0.7 eV (about half of r²SCAN's gap), and rose at three, by up to 0.5. In cells eight times as large, 20 forms with two electrons trapped beside one H were relaxed again too. Five of the nine whose filled level lay over r²SCAN's conduction edge or within 0.3 eV of it gave them to the band, but none of 11 deeper ones. With their electrons kept, their levels moved by 0.05 eV (root mean square; 3% of r²SCAN's gap).", "lab_check": "Nothing that this method gives for defects in this film has been checked against measurements. Against six measured amorphous oxides with Sn or Mg, HSE06's gaps were on average 31% too narrow, and HISS's and DD-PBE0's 12 and 15% off (root mean squares). What follows is of the same method in oxides of In, Ga and Zn alone. We found no measured thermodynamic level or formation energy of this defect in an amorphous film, so those and their trends with composition are unchecked. In crystalline ZnO, r²SCAN makes H on an O site a shallow donor, as is observed. Five of hydrogen's harmonic wavenumbers in crystalline ZnO and In₂O₃ were 5.3% from measured ones in r²SCAN (root mean square, with the stretches' anharmonicity taken out), which just misses our bar of 5%. This defect's two were 8% low and 5% high. HSE06's gap of amorphous InGaZnO₄ is 21% under measured ones, and DD-PBE0's and HISS's are 8 to 9% over.", "cell": {"atoms": "In30 W10 Zn20 O95", "side_Å": 12.64, "film's_density_g/cm³": 6.67}, "site": "cell 2, site 113 (In3Zn), an O that was chosen at random, apart from its cell's others", "that_O_in_the_perfect_film": {"its_metals_(and_how_many_O_each_has)": "Zn at 2.01 Å (4 O), In at 2.14 Å (6 O), In at 2.15 Å (6 O), In at 2.23 Å (5 O)", "Bader_charge_e": -1.28, "electron's_potential_energy_over_the_mean_at_O_eV": 0.43, "atoms_within_3.5_Å_xyz": "O 0.00 0.00 0.00; Zn 1.39 -0.03 1.45; In -0.16 -1.90 -0.98; In -1.77 0.06 1.22; In -0.87 1.14 -1.70; O -2.07 -1.62 -0.19; O -0.12 -0.18 2.74; O 1.01 1.98 -1.63; O -0.34 -0.66 -2.78; O -2.49 1.69 -0.46; O 1.51 1.99 1.75; Zn 1.78 2.75 -0.08; O 3.07 -0.83 0.96; O 1.77 -2.65 -1.22; O 0.02 -3.41 0.76"}, "cell's_gap_eV": {"r²SCAN": 1.74, "HSE06": 2.82, "DD-PBE0": 3.57, "HISS": 3.67, "HSE06, relaxed": 2.95}, "calculated_static_permittivity_in_the_correction": 18.7, "charges": [{"charge": "+1", "starting_structures": "26", "hydrogen_is": "H on metal", "hydrogen": [{"nearest_O_Å": 2.533, "its_metals": "Zn at 1.68 Å (3 O), In at 1.89 Å (5 O)", "Bader_charge_e": -0.45}], "from_the_chosen_site_Å": 0.84, "film's_change": {"furthest_move": "In by 0.96 Å", "move_over_0.5_Å": "2 In and 4 O", "bonds_broken": "2 In–O and 1 Zn–O", "bonds_made": "2 In–O"}, "atoms_within_3.5_Å_xyz": "H 0.00 0.00 0.00; Zn 0.70 0.29 1.50; In -0.75 -1.61 -0.66; O -0.09 2.22 -1.22; O -2.57 -0.63 -0.17; O -1.02 -0.41 -2.48; O -0.84 -0.19 2.59; In -1.93 1.29 -1.51; O 2.40 -0.60 1.27; Zn 2.55 -1.06 -0.78; O 1.12 -2.50 -0.91; O 0.68 2.22 2.05; In -2.63 0.46 1.64; Zn 0.90 3.03 0.21; O -0.79 -3.09 1.04", "H's_wavenumbers_cm⁻¹": [1591, 932, 595], "formation_energy_eV": {"r²SCAN": 3.13, "HSE06": 3.15, "DD-PBE0": 3.5, "HISS": 3.66, "HSE06, relaxed": 3.25}, "of_which_the_images'_correction_in_r²SCAN_eV": 0.07, "to_add_for_a_free_energy_eV": {"note": "Those two gases can't be in equilibrium together. In H₂, water sets a far lower potential for O, which wasn't calculated."}}, {"charge": "0", "starting_structures": "7, of which 3 gave electrons to the conduction band and 1 trapped their charge elsewhere in the film", "hydrogen_is": "H on metal", "hydrogen": [{"nearest_O_Å": 2.636, "its_metals": "Zn at 1.70 Å (3 O), In at 1.89 Å (5 O)", "Bader_charge_e": -0.45}], "trapped_electrons": {"of_the_highest_filled_level": "In with 4 O has 33% (and gains 0.52 e)"}, "from_the_chosen_site_Å": 0.84, "film's_change": {"furthest_move": "O by 1.45 Å", "move_over_0.5_Å": "7 O, 2 In and 1 Zn", "bonds_broken": "3 In–O, 1 W–O and 3 Zn–O", "bonds_made": "3 In–O, 1 W–O and 2 Zn–O"}, "trapped_electrons'_Kohn–Sham_level_eV": {"r²SCAN": -0.5, "HSE06": -0.99, "DD-PBE0": -1.69, "HISS": -1.46, "HSE06, relaxed": -1.02}, "formation_energy_eV": {"r²SCAN": 4.38, "HSE06": 4.18, "DD-PBE0": 4.2, "HISS": 4.41, "HSE06, relaxed": 4.25}}, {"charge": "−1", "starting_structures": "74, of which 39 gave electrons to the conduction band, 7 trapped their charge elsewhere in the film and 3 went to another place or bonding", "hydrogen_is": "H on metal", "hydrogen": [{"nearest_O_Å": 2.652, "its_metals": "Zn at 1.68 Å (3 O), In at 1.90 Å (5 O)", "Bader_charge_e": -0.46}], "trapped_electrons": {"of_the_highest_filled_level": "In with 4 O has 20% (and gains 0.73 e), In with 5 O has 9% (and gains 0.22 e)", "closest_of_those_metals": "In–In at 3.23 Å, against 3.65 in the perfect film"}, "from_the_chosen_site_Å": 0.86, "film's_change": {"furthest_move": "O by 1.41 Å", "move_over_0.5_Å": "3 O and 1 In", "bonds_broken": "3 In–O and 2 Zn–O", "bonds_made": "2 In–O and 1 W–O"}, "atoms_within_3.5_Å_xyz": "H 0.00 0.00 0.00; Zn 0.74 0.48 1.43; In -0.78 -1.58 -0.69; O -0.99 -0.29 -2.44; O 0.00 2.38 -1.32; O -0.76 0.26 2.64; O 2.44 -0.40 1.22; O 1.16 -2.33 -1.01; Zn 2.56 -0.87 -0.83; In -1.86 1.48 -1.60; In -2.64 0.61 1.28; O -0.56 -2.87 1.19; O 0.78 2.45 1.93; Zn 0.94 3.24 0.10", "H's_wavenumbers_cm⁻¹": [1578, 840, 579], "trapped_electrons'_Kohn–Sham_level_eV": {"r²SCAN": -0.99, "HSE06": -1.57, "DD-PBE0": -2.27, "HISS": -2.05, "HSE06, relaxed": -1.63}, "formation_energy_eV": {"r²SCAN": 4.1, "HSE06": 3.7, "DD-PBE0": 3.38, "HISS": 3.71, "HSE06, relaxed": 3.72}, "of_which_the_images'_correction_in_r²SCAN_eV": 0.06, "to_add_for_a_free_energy_eV": {"for its H, against 0.05 bar of H₂": {"100 °C": 0.3}, "note": "Those two gases can't be in equilibrium together. In H₂, water sets a far lower potential for O, which wasn't calculated."}}], "level_(+1/−1)_from_the_conduction_edge_eV": {"r²SCAN": 0.49, "HSE06": 0.28, "DD-PBE0": -0.06, "HISS": 0.02, "HSE06, relaxed": 0.24}, "stable_charge_at_the_conduction_edge,_before_any_hop": {"r²SCAN": "+1", "HSE06": "+1", "DD-PBE0": "−1", "HISS": "+1", "HSE06, relaxed": "+1"}, "those_methods_agree_on_it": false, "notes": ["At charge 0, in r²SCAN, the highest filled level lies over the conduction edge or within 0.6 eV of it, so in a larger cell the band may take its electrons.", "At charge −1, a start whose charge was trapped further off, and so doesn't count as this defect's, lay 0.5 eV lower in the search.", "At charge −1, a start in which the vacancy or its H went to another place or bonding lay 1.2 eV lower in the search.", "HSE06's relaxation of the perfect film moved an atom by 0.5 Å, so its formation energies may include a change of the film's own."], "note_on_the_runs": "A run of rough relaxations has up to four, with the time of all and the steps of the longest.", "run_times": ["rough r²SCAN relaxations of a search, in our DFT code, 50 runs (155 atoms): 56 to 1,445 s each on 4 vCPUs (AMD EPYC, AMD EPYC 9755, Intel Xeon).", "relaxations with a learned potential, and not DFT, 2 runs (155 atoms): 6 to 7 s each on one shared H100.", "r²SCAN relaxation and single point, in our DFT code, 6 runs (155 atoms): 268 to 574 s each on 8 vCPUs (AMD EPYC 9755, Intel Xeon).", "single points in HSE06, DD-PBE0, HISS, with the search for lower states, in our DFT code, 4 runs (155 atoms): 55 to 143 s each on one H100.", "HSE06 relaxation and single point, in our DFT code, 4 runs (155 atoms): 24 to 46 s each on one H100.", "r²SCAN force constants by finite differences, in our DFT code, 3 runs (155 atoms): 243 to 284 s each on 8 vCPUs (AMD EPYC 9755).", "the molecule O₂ in each method, in our DFT code (2 atoms): 59 s on one H200.", "the molecule H₂ in each method, in our DFT code (2 atoms): 42 s on one H200.", "single points in r²SCAN, HSE06, DD-PBE0, HISS, with the search for lower states, in our DFT code (155 atoms): 145 s on one H100.", "single points in HSE06, with the search for lower states, in our DFT code (155 atoms): 40 s on one H100."]}